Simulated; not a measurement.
{"series": "Nb in place of the oxide's cation at the interface, for amorphous SiO₂ between electrodes, by the electrode", "what_changes": "the electrode", "about": "These values are gathered from the members' own records, and the series may have further members that aren't given here. A pair of members is compared in the methods that have both. The methods disagree on it if two put it in opposite orders, each by more than any stated margin, and it's otherwise too close to tell if one is within that margin. Signs are counted likewise. A percentage is null where the mean size is within the margin. Agreement between methods doesn't show that they're right.", "quantities": [{"quantity": "the formation energy at the electrode's Fermi level, with atoms from their elements, in eV"}, {"quantity": "the shift of the electron barrier at the nearer interface, scaled in proportion to 10¹⁴ defects per cm², in eV", "methods_and_checks": ["Plane-wave PAW DFT, with waves that fade out about a cutoff of 510 eV and end at 561, a shifted 2×2×1 k-mesh and 0.2 eV of Gaussian smearing, extrapolated to none. The meta-GGA r²SCAN relaxed all the atoms, and so did the screened hybrid HSE06 for a defect that was put over 3.5 Å into the oxide. The other values, with the meta-GGA LAK's and the GGA PBEsol's, are single points on r²SCAN's structures. Each functional's last run had a search for lower electronic states, and a free spin unless a note says otherwise. A hybrid gives the oxide the widest gap of these, and is the least suited to the metal. Against 10 measured barriers for electrons, in stacks with stoichiometric interfaces, HSE06 was 1.34 eV off on average (42% of their size), mostly too low. That failed our check, as it did no better between like cases than predicting no change. Against 8 measured barriers for electrons, in stacks with oxidised interfaces, HSE06 was 0.80 eV off on average (25% of their size), mostly too low. That failed our check, as it did no better between like cases than predicting no change. A defect's shift of the barrier had the measured sign in 9 of 9 cases in HSE06, as a median over sites, though 7 of those medians were under 0.1 eV. No formation energy or size of a shift was checked. The members also differ in their sites' own bonding. Each stack has its own density, of 6 to 11 × 10¹³ defects per cm², and no energy is corrected to a lone defect."], "members": [{"member": "Mo(110) with 1.8 more O per nm², 2.6 Å from the electrode's outer plane at interface 1, where Si175 had four O", "note": "In r²SCAN the bonding also changed over 5 Å from the defect (Mo7–O154 and Mo11–O122), which is particular to this model, and the bands' shifts include that dipole. ", "r²SCAN": 0.19, "PBEsol": 0.16}, {"member": "Ru(0001) with 1.1 more O per nm², 2.5 Å from the electrode's outer plane at interface 1, where Si127 had four O", "note": "With a free spin HSE06 makes a false magnet of this electrode (0.32 μB on its average atom), so its values here have no spin.", "r²SCAN": -0.21, "PBEsol": -0.2}], "agreement": {"margin": 0.02, "all methods": {"on_each_member's_sign": {"agree": 2, "disagree": 0}, "on_each_pair's_order": {"agree": 1, "disagree": 0}}}}]}